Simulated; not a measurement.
{"series": "the O vacancy + H₂ → 2 H on its cations, at the vacancy that O234 leaves in a stack of amorphous Al₂O₃ on amorphous InGa₃Zn₂O₈, and in stacks made from the same glass, by the channel's share of In among In and Ga", "what_changes": "the channel's share of In among In and Ga, and with it the glass's own bonds and built-in field, as it rearranged when its cations were replaced. So a change between members is partly an accident of this small cell, and needn't have the sign of the mean over a film", "about": "These values are gathered from the members' own records, and the series may have further members that aren't given here. A pair of members is compared in the methods that have both. The methods disagree on it if two put it in opposite orders, each by more than any stated margin, and it's otherwise too close to tell if one is within that margin. Signs are counted likewise. A percentage is null where the mean size is within the margin. Agreement between methods doesn't show that they're right.", "quantities": [{"quantity": "the barrier from the start, in eV", "methods_and_checks": ["Plane-wave PAW DFT, with waves that fade out about a cutoff of 510 eV and end at 561, the one k-point (¼, ¼, ¼) and 0.01 eV of Gaussian smearing. A learned potential proposed each route, and r²SCAN and HSE06 each relaxed its ends and its elastic band, unless a member's note says otherwise. The other hybrids are single points on HSE06's path, and the other functionals on r²SCAN's. Each member has its own lowest route, so the partner atoms can differ, as well as what the series changes. A route has a start and an end. Each is this route's own local minimum, with the reactants or the products side by side, and their lowest form can lie well under it. A site alone was relaxed once from the clean stack's structure, with no search for lower forms. Against 10 measured activation energies of H₂'s reaction with dangling bonds and of the H's loss, with zero-point terms, HSE06 was 0.35 eV off on average (16% of their size). That missed our marks, but beat predicting no change between like cases. The others' mean misses were: HISS 0.36 eV (17%), r²SCAN 0.39 eV (18%). At the Si and Ge of a channel, its barriers counted from H₂ in the gas were on average 0.33 eV too low (21%), and its energies to free an H atom 0.48 eV too high (18%). Some of the measured barriers count from H₂ dissolved in the oxide, which could move that first error by 0.1 eV (6%) either way. Those are all in Si, SiGe, SiC or SiO₂, and no other material's, passivant's or step's energy was checked."], "members": [{"member": "25%: a vacancy of O, with amorphous InGa₃Zn₂O₈", "note": "In r²SCAN another route's start, with the reactants placed otherwise, lies 0.10 eV under this one's, so the barrier from there is that much higher. The two paths differ in whether O82–Al149 and O82–Al176 change, so some of the functionals' spread may come from that.", "HSE06": 0.81, "HISS": 0.88, "r²SCAN": 0.79, "r²SCAN+rVV10": 0.81, "RPBE": 0.81}, {"member": "50%: a vacancy of O, with amorphous InGaZnO₄", "note": "The two paths differ in whether O82–Al149 and O82–Al176 change, so some of the functionals' spread may come from that.", "HSE06": 0.65, "HISS": 0.69, "r²SCAN": 0.57, "r²SCAN+rVV10": 0.57, "RPBE": 0.65}, {"member": "75%: a vacancy of O, with amorphous In₃GaZn₂O₈", "note": "The two paths differ in whether O139–Al141 changes, so some of the functionals' spread may come from that.", "HSE06": 0.94, "HISS": 1.01, "r²SCAN": 0.9, "r²SCAN+rVV10": 0.92, "RPBE": 0.97}], "agreement": {"margin": 0.05, "all methods": {"on_each_member's_sign": {"agree": 3, "disagree": 0}, "on_each_pair's_order": {"agree": 3, "disagree": 0}}, "HISS against HSE06": {"on_each_member's_sign": {"agree": 3, "disagree": 0}, "on_each_pair's_order": {"agree": 3, "disagree": 0}, "mean_difference": 0.06, "mean_absolute_difference_as_percent_of_the_mean_size": 7.5, "mean_absolute_difference_in_changes_between_members_as_percent_of_their_mean_size": 10.3}, "r²SCAN against HSE06": {"on_each_member's_sign": {"agree": 3, "disagree": 0}, "on_each_pair's_order": {"agree": 3, "disagree": 0}, "mean_difference": -0.0467, "mean_absolute_difference_as_percent_of_the_mean_size": 5.8, "mean_absolute_difference_in_changes_between_members_as_percent_of_their_mean_size": 20.7}, "r²SCAN+rVV10 against HSE06": {"on_each_member's_sign": {"agree": 3, "disagree": 0}, "on_each_pair's_order": {"agree": 3, "disagree": 0}, "mean_difference": -0.0333, "mean_absolute_difference_as_percent_of_the_mean_size": 4.2, "mean_absolute_difference_in_changes_between_members_as_percent_of_their_mean_size": 27.6}, "RPBE against HSE06": {"on_each_member's_sign": {"agree": 3, "disagree": 0}, "on_each_pair's_order": {"agree": 3, "disagree": 0}, "mean_difference": 0.01, "mean_absolute_difference_as_percent_of_the_mean_size": 1.3, "mean_absolute_difference_in_changes_between_members_as_percent_of_their_mean_size": 10.3}}}, {"quantity": "the reverse barrier, in eV", "methods_and_checks": ["Plane-wave PAW DFT, with waves that fade out about a cutoff of 510 eV and end at 561, the one k-point (¼, ¼, ¼) and 0.01 eV of Gaussian smearing. A learned potential proposed each route, and r²SCAN and HSE06 each relaxed its ends and its elastic band, unless a member's note says otherwise. The other hybrids are single points on HSE06's path, and the other functionals on r²SCAN's. Each member has its own lowest route, so the partner atoms can differ, as well as what the series changes. A route has a start and an end. Each is this route's own local minimum, with the reactants or the products side by side, and their lowest form can lie well under it. A site alone was relaxed once from the clean stack's structure, with no search for lower forms. Against 10 measured activation energies of H₂'s reaction with dangling bonds and of the H's loss, with zero-point terms, HSE06 was 0.35 eV off on average (16% of their size). That missed our marks, but beat predicting no change between like cases. The others' mean misses were: HISS 0.36 eV (17%), r²SCAN 0.39 eV (18%). At the Si and Ge of a channel, its barriers counted from H₂ in the gas were on average 0.33 eV too low (21%), and its energies to free an H atom 0.48 eV too high (18%). Some of the measured barriers count from H₂ dissolved in the oxide, which could move that first error by 0.1 eV (6%) either way. Those are all in Si, SiGe, SiC or SiO₂, and no other material's, passivant's or step's energy was checked."], "members": [{"member": "25%: a vacancy of O, with amorphous InGa₃Zn₂O₈", "note": "In r²SCAN another route's start, with the reactants placed otherwise, lies 0.10 eV under this one's, so the barrier from there is that much higher. The two paths differ in whether O82–Al149 and O82–Al176 change, so some of the functionals' spread may come from that.", "HSE06": 1.82, "HISS": 2.07, "r²SCAN": 1.7, "r²SCAN+rVV10": 1.68, "RPBE": 1.38}, {"member": "50%: a vacancy of O, with amorphous InGaZnO₄", "note": "The two paths differ in whether O82–Al149 and O82–Al176 change, so some of the functionals' spread may come from that.", "HSE06": 1.74, "HISS": 1.92, "r²SCAN": 1.66, "r²SCAN+rVV10": 1.64, "RPBE": 1.53}, {"member": "75%: a vacancy of O, with amorphous In₃GaZn₂O₈", "note": "The two paths differ in whether O139–Al141 changes, so some of the functionals' spread may come from that.", "HSE06": 1.62, "HISS": 1.85, "r²SCAN": 1.6, "r²SCAN+rVV10": 1.57, "RPBE": 1.33}], "agreement": {"margin": 0.05, "all methods": {"on_each_member's_sign": {"agree": 3, "disagree": 0}, "on_each_pair's_order": {"agree": 1, "disagree": 1, "too_close_to_tell": 1}}, "HISS against HSE06": {"on_each_member's_sign": {"agree": 3, "disagree": 0}, "on_each_pair's_order": {"agree": 3, "disagree": 0}, "mean_difference": 0.22, "mean_absolute_difference_as_percent_of_the_mean_size": 12.7, "mean_absolute_difference_in_changes_between_members_as_percent_of_their_mean_size": 35.0}, "r²SCAN against HSE06": {"on_each_member's_sign": {"agree": 3, "disagree": 0}, "on_each_pair's_order": {"agree": 2, "disagree": 0, "too_close_to_tell": 1}, "mean_difference": -0.0733, "mean_absolute_difference_as_percent_of_the_mean_size": 4.2, "mean_absolute_difference_in_changes_between_members_as_percent_of_their_mean_size": 50.0}, "r²SCAN+rVV10 against HSE06": {"on_each_member's_sign": {"agree": 3, "disagree": 0}, "on_each_pair's_order": {"agree": 2, "disagree": 0, "too_close_to_tell": 1}, "mean_difference": -0.0967, "mean_absolute_difference_as_percent_of_the_mean_size": 5.6, "mean_absolute_difference_in_changes_between_members_as_percent_of_their_mean_size": 45.0}, "RPBE against HSE06": {"on_each_member's_sign": {"agree": 3, "disagree": 0}, "on_each_pair's_order": {"agree": 1, "disagree": 1, "too_close_to_tell": 1}, "mean_difference": -0.313, "mean_absolute_difference_as_percent_of_the_mean_size": 18.1, "mean_absolute_difference_in_changes_between_members_as_percent_of_their_mean_size": 115.0}}}, {"quantity": "the reaction energy, in eV", "methods_and_checks": ["Plane-wave PAW DFT, with waves that fade out about a cutoff of 510 eV and end at 561, the one k-point (¼, ¼, ¼) and 0.01 eV of Gaussian smearing. A learned potential proposed each route, and r²SCAN and HSE06 each relaxed its ends and its elastic band, unless a member's note says otherwise. The other hybrids are single points on HSE06's path, and the other functionals on r²SCAN's. Each member has its own lowest route, so the partner atoms can differ, as well as what the series changes. A route has a start and an end. Each is this route's own local minimum, with the reactants or the products side by side, and their lowest form can lie well under it. A site alone was relaxed once from the clean stack's structure, with no search for lower forms. Against 10 measured activation energies of H₂'s reaction with dangling bonds and of the H's loss, with zero-point terms, HSE06 was 0.35 eV off on average (16% of their size). That missed our marks, but beat predicting no change between like cases. The others' mean misses were: HISS 0.36 eV (17%), r²SCAN 0.39 eV (18%). At the Si and Ge of a channel, its barriers counted from H₂ in the gas were on average 0.33 eV too low (21%), and its energies to free an H atom 0.48 eV too high (18%). Some of the measured barriers count from H₂ dissolved in the oxide, which could move that first error by 0.1 eV (6%) either way. Those are all in Si, SiGe, SiC or SiO₂, and no other material's, passivant's or step's energy was checked."], "members": [{"member": "25%: a vacancy of O, with amorphous InGa₃Zn₂O₈", "note": "In r²SCAN another route's start, with the reactants placed otherwise, lies 0.10 eV under this one's, so the barrier from there is that much higher. The two paths differ in whether O82–Al149 and O82–Al176 change, so some of the functionals' spread may come from that.", "HSE06": -1.01, "HISS": -1.19, "r²SCAN": -0.91, "r²SCAN+rVV10": -0.87, "RPBE": -0.56}, {"member": "50%: a vacancy of O, with amorphous InGaZnO₄", "note": "The two paths differ in whether O82–Al149 and O82–Al176 change, so some of the functionals' spread may come from that.", "HSE06": -1.08, "HISS": -1.23, "r²SCAN": -1.09, "r²SCAN+rVV10": -1.07, "RPBE": -0.88}, {"member": "75%: a vacancy of O, with amorphous In₃GaZn₂O₈", "note": "The two paths differ in whether O139–Al141 changes, so some of the functionals' spread may come from that.", "HSE06": -0.68, "HISS": -0.84, "r²SCAN": -0.69, "r²SCAN+rVV10": -0.64, "RPBE": -0.35}], "agreement": {"margin": 0.05, "all methods": {"on_each_member's_sign": {"agree": 3, "disagree": 0}, "on_each_pair's_order": {"agree": 2, "disagree": 0, "too_close_to_tell": 1}}, "HISS against HSE06": {"on_each_member's_sign": {"agree": 3, "disagree": 0}, "on_each_pair's_order": {"agree": 2, "disagree": 0, "too_close_to_tell": 1}, "mean_difference": -0.163, "mean_absolute_difference_as_percent_of_the_mean_size": 17.7, "mean_absolute_difference_in_changes_between_members_as_percent_of_their_mean_size": 7.5}, "r²SCAN against HSE06": {"on_each_member's_sign": {"agree": 3, "disagree": 0}, "on_each_pair's_order": {"agree": 3, "disagree": 0}, "mean_difference": 0.0267, "mean_absolute_difference_as_percent_of_the_mean_size": 4.3, "mean_absolute_difference_in_changes_between_members_as_percent_of_their_mean_size": 27.5}, "r²SCAN+rVV10 against HSE06": {"on_each_member's_sign": {"agree": 3, "disagree": 0}, "on_each_pair's_order": {"agree": 3, "disagree": 0}, "mean_difference": 0.0633, "mean_absolute_difference_as_percent_of_the_mean_size": 6.9, "mean_absolute_difference_in_changes_between_members_as_percent_of_their_mean_size": 32.5}, "RPBE against HSE06": {"on_each_member's_sign": {"agree": 3, "disagree": 0}, "on_each_pair's_order": {"agree": 3, "disagree": 0}, "mean_difference": 0.327, "mean_absolute_difference_as_percent_of_the_mean_size": 35.4, "mean_absolute_difference_in_changes_between_members_as_percent_of_their_mean_size": 62.5}}}, {"quantity": "the top's height over the separated reactants, with the site neutral, any molecule in the gas and any carrier at the band edge of the material that each member names, in eV", "methods_and_checks": ["Plane-wave PAW DFT, with waves that fade out about a cutoff of 510 eV and end at 561, the one k-point (¼, ¼, ¼) and 0.01 eV of Gaussian smearing. A learned potential proposed each route, and r²SCAN and HSE06 each relaxed its ends and its elastic band, unless a member's note says otherwise. The other hybrids are single points on HSE06's path, and the other functionals on r²SCAN's. Each member has its own lowest route, so the partner atoms can differ, as well as what the series changes. A route has a start and an end. Each is this route's own local minimum, with the reactants or the products side by side, and their lowest form can lie well under it. A site alone was relaxed once from the clean stack's structure, with no search for lower forms. Against 10 measured activation energies of H₂'s reaction with dangling bonds and of the H's loss, with zero-point terms, HSE06 was 0.35 eV off on average (16% of their size). That missed our marks, but beat predicting no change between like cases. The others' mean misses were: HISS 0.36 eV (17%), r²SCAN 0.39 eV (18%). At the Si and Ge of a channel, its barriers counted from H₂ in the gas were on average 0.33 eV too low (21%), and its energies to free an H atom 0.48 eV too high (18%). Some of the measured barriers count from H₂ dissolved in the oxide, which could move that first error by 0.1 eV (6%) either way. Those are all in Si, SiGe, SiC or SiO₂, and no other material's, passivant's or step's energy was checked."], "members": [{"member": "25%: a vacancy of O, with amorphous InGa₃Zn₂O₈", "note": "In r²SCAN another route's start, with the reactants placed otherwise, lies 0.10 eV under this one's, so the barrier from there is that much higher. The two paths differ in whether O82–Al149 and O82–Al176 change, so some of the functionals' spread may come from that.", "HSE06": 1.48, "HISS": 1.47, "r²SCAN": 1.37, "r²SCAN+rVV10": 1.26, "RPBE": 1.87}, {"member": "50%: a vacancy of O, with amorphous InGaZnO₄", "note": "The two paths differ in whether O82–Al149 and O82–Al176 change, so some of the functionals' spread may come from that.", "HSE06": 1.52, "HISS": 1.52, "r²SCAN": 1.37, "r²SCAN+rVV10": 1.26, "RPBE": 1.9}, {"member": "75%: a vacancy of O, with amorphous In₃GaZn₂O₈", "note": "The two paths differ in whether O139–Al141 changes, so some of the functionals' spread may come from that."}]}]}